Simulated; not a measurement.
{"material": "CuAu(101) on TaN(10−11) (ε-TaN structure)", "family": "metal films on conducting carbides and nitrides", "design": {"metal": "CuAu(101)", "substrate": "epsilon-TaN(10-11)"}, "interface": "CuAu(101) on TaN(10−11) (ε-TaN structure)", "metal_structure": "L1₀", "model": "A clean film on a clean face, at 0 K. It is strained to a common cell with at least six of its atoms to a layer, and never to a smaller one or a multiple of that, even where the two lattices match, so it usually meets the face at many different sites. The work of adhesion is the work to part them, or twice the metal's surface energy if that is less. The contact angle follows from it by the Young–Dupré equation.", "method": "r²SCAN+rVV10 with PAW at 450 eV, in the DFT code. The learned potential PET-MAD searched for the face's reconstruction and the film's placing, and DFT relaxed the lowest that it found, with the ceramic's lower half held and the film's outer layers rigid. There is no dipole correction. The metal's surface energy is for the film's own strain, by r²SCAN+rVV10, with its own PAW datasets and a smooth cutoff centred on 450 eV. The crystal was strained in the plane as the film is, and its planes' spacing was relaxed. A slab of eight such planes, with one cell in the plane and so no room to reconstruct, was relaxed along its normal, and counted from that crystal. Left free, its planes had moved sideways by under 0.5 Å. With no strain that method gives 1.44 J/m², against 1.41 at 450 eV in the DFT code. Left free, that unstrained slab's planes slide by 1.1 Å, and it gives 1.40 J/m². Each material's crystal, the ceramic's surface energy and an insulator's band edges were calculated once beforehand, and aren't among this design's timed runs. The crystals and edges are from the DFT code, and a surface energy whose method isn't given above is from the DFT code.", "check_against_measurements": {"summary": "The work of adhesion was compared with published wetting, mostly read at second hand (Samsonov 1980, Xiao 1996, Nicholas 1998, Frage 2002, and others). Nearly all is of liquid drops, whose works were divided by 0.78, the median ratio of the liquids' measured tensions to the calculated surface energies. Only six pairs on these crystals were scored, too few for a verdict. Changes between Ag, Cu, Co and Ni on TiN were 0.89 J/m² off, against 1.68 for predicting none. The one change of substrate was 2.7 J/m² off, against a single doubtful angle for Co on ZrN, so the least change is supported only for a change of metal. On TiN and TiC, Ag, Cu, Co and Sn came out 0.5 to 1.2 J/m² too high. Pairs that reacted in the laboratory or were disputed were left out, though some are allowed here, such as Co on TiC. The angle was not scored, and the height is unchecked. Those six are all on the rock salt structure. Two that were found later, Cu on Mo₂C and Ag on Ti₂SnC, were missed by 0.1 and 0.2 J/m². The second was calculated to wet fully, so its value is just twice silver's surface energy. The other structures are unchecked, as are films of Sb, Bi and compounds.", "properties": {"work of adhesion": {"bar": "missed, with an error in a change of 1.30 J/m² where at most 0.45 was allowed, on 4 independent changes where 8 were needed", "least_change_taken_as_resolved": "1.5 J/m²"}}}, "warnings": ["The film is perfectly ordered, and none of its elements is let gather at a face. Its contact angle is only formal."], "caution": "Some of these results are doubtful; see the notes after them.", "work_of_adhesion_J_per_m2": 2.71, "work_to_part_J_per_m2": 2.71, "work_to_part_before_sides_relax_J_per_m2": 3.1, "work_to_part_by_PET_MAD_J_per_m2": 2.01, "given_back_as_sides_relax_J_per_m2": {"film": 0.19, "ceramic": 0.21}, "contact_angle_degrees": 39, "metal_surface_energy_J_per_m2": 1.53, "ceramic_surface_energy_mean_of_both_faces_J_per_m2": 2.94, "first_layer_above_highest_ceramic_atom_angstrom": 1.65, "first_layer_to_nearest_ceramic_atom": {"Au–N": {"least_angstrom": 2.94, "mean_angstrom": 3.05, "film_atoms": 6, "film_atoms_near_the_least": 6, "near_means_within_angstrom": 0.35}, "Au–Ta": {"least_angstrom": 2.75, "mean_angstrom": 2.87, "film_atoms": 6, "film_atoms_near_the_least": 6, "near_means_within_angstrom": 0.35}, "Cu–N": {"least_angstrom": 1.91, "mean_angstrom": 2.4, "film_atoms": 6, "film_atoms_near_the_least": 4, "near_means_within_angstrom": 0.35}, "Cu–Ta": {"least_angstrom": 2.53, "mean_angstrom": 2.82, "film_atoms": 6, "film_atoms_near_the_least": 3, "near_means_within_angstrom": 0.35}}, "in_the_top_angstrom_of_a_cell_of_the_bare_face": "2 N and 2 Ta", "area_angstrom2": 83.3, "film_principal_strains": [0.0696, 0.0055], "angle_as_laid_between_film_shortest_in_plane_bond_and_face_shortest_repeat_degrees": 9.0, "k_mesh": [4, 2, 1], "crystals": ["TaN is indexed in P-62m, with a = 5.189 Å, c = 2.904 Å, as DFT relaxed it. It started from the Crystallography Open Database's entry 2106407, which PET-MAD relaxed first.", "CuAu is indexed in P4/mmm, with a = 2.845 Å, c = 3.533 Å, as DFT relaxed it. It started from the Crystallography Open Database's entry 9004223, which PET-MAD relaxed first."], "structure_relaxed_by_PET_MAD": {"cell_angstrom": [[-3.682, -4.669, 0.0], [10.474, -9.338, 0.0], [0.0, 0.0, 28.358]], "elements": ["N", "N", "N", "Ta", "Ta", "Ta", "Ta", "Ta", "Ta", "N", "N", "N", "Ta", "Ta", "Ta", "N", "N", "N", "N", "N", "N", "Ta", "Ta", "Ta", "Ta", "Ta", "Ta", "N", "N", "N", "Ta", "Ta", "Ta", "N", "N", "N", "N", "N", "N", "Ta", "Ta", "Ta", "Ta", "Ta", "Ta", "N", "N", "N", "Ta", "Ta", "Ta", "N", "N", "N", "N", "N", "N", "Ta", "Ta", "Ta", "Ta", "Ta", "Ta", "N", "N", "N", "Ta", "Ta", "Ta", "N", "N", "N", "Cu", "Cu", "Cu", "Cu", "Cu", "Cu", "Au", "Au", "Au", "Au", "Au", "Au", "Cu", "Cu", "Cu", "Cu", "Cu", "Cu", "Au", "Au", "Au", "Au", "Au", "Au", "Cu", "Cu", "Cu", "Cu", "Cu", "Cu", "Au", "Au", "Au", "Au", "Au", "Au", "Cu", "Cu", "Cu", "Cu", "Cu", "Cu", "Au", "Au", "Au", "Au", "Au", "Au"], "positions_angstrom": [[2.119, -2.95, 5.5], [6.647, -12.288, 5.5], [4.383, -7.619, 5.5], [2.498, -7.481, 6.058], [0.234, -2.812, 6.058], [4.762, -12.15, 6.058], [-0.659, -6.09, 6.386], [7.552, -10.759, 6.386], [5.288, -6.09, 6.386], [4.543, -4.224, 6.328], [-1.403, -4.224, 6.328], [6.807, -8.893, 6.328], [2.479, -4.6, 6.712], [-3.467, -4.6, 6.712], [4.743, -9.269, 6.712], [1.165, -6.317, 7.314], [-1.099, -1.648, 7.314], [3.429, -10.986, 7.314], [3.079, -8.29, 7.854], [0.815, -3.621, 7.854], [9.025, -8.29, 7.854], [0.981, -8.174, 8.384], [-1.283, -3.505, 8.384], [6.928, -8.174, 8.384], [1.694, -2.048, 8.793], [6.222, -11.386, 8.793], [3.958, -6.717, 8.793], [-2.885, -4.896, 8.791], [5.325, -9.565, 8.791], [3.061, -4.896, 8.791], [0.986, -5.292, 9.193], [9.197, -9.962, 9.193], [3.25, -9.962, 9.193], [-0.213, -7.003, 9.752], [7.998, -11.672, 9.752], [5.734, -7.003, 9.752], [1.659, -8.955, 10.292], [-0.606, -4.29, 10.287], [7.6, -8.974, 10.294], [3.256, -4.183, 10.865], [-2.698, -4.192, 10.853], [5.515, -8.863, 10.863], [2.533, -7.406, 11.266], [0.278, -2.756, 11.273], [4.791, -12.093, 11.256], [1.668, -5.579, 11.26], [-0.604, -0.944, 11.252], [3.924, -10.265, 11.257], [-0.428, -5.96, 11.635], [7.763, -10.661, 11.652], [5.501, -5.968, 11.632], [2.053, -2.993, 12.217], [6.555, -12.372, 12.199], [4.305, -7.676, 12.203], [-2.007, -4.933, 12.757], [6.194, -9.625, 12.81], [3.941, -4.921, 12.811], [1.787, -4.865, 13.328], [9.982, -9.604, 13.297], [4.043, -9.587, 13.315], [1.163, -8.0, 13.76], [-1.074, -3.389, 13.791], [7.089, -8.024, 13.749], [0.229, -6.228, 13.618], [8.422, -11.01, 13.643], [6.153, -6.269, 13.598], [1.879, -1.945, 14.067], [6.314, -11.369, 14.076], [4.11, -6.654, 14.08], [2.973, -8.29, 14.496], [0.742, -3.595, 14.654], [8.886, -8.358, 14.494], [1.477, -10.357, 16.404], [-2.374, -7.386, 16.467], [5.123, -13.351, 16.387], [3.074, -8.148, 16.402], [-0.074, -4.908, 16.224], [6.707, -11.026, 16.563], [4.155, -10.694, 16.144], [0.23, -7.561, 16.37], [7.786, -13.948, 15.919], [2.13, -12.988, 16.175], [-1.127, -10.132, 16.103], [5.522, -16.012, 16.468], [2.683, -11.531, 18.389], [-0.91, -8.592, 18.473], [6.26, -14.571, 18.458], [4.501, -9.239, 18.432], [1.07, -6.084, 18.402], [7.927, -12.498, 18.419], [1.777, -8.823, 18.527], [-1.608, -5.792, 18.399], [5.302, -11.891, 18.559], [0.007, -11.227, 18.49], [-3.575, -8.111, 18.564], [3.524, -14.166, 18.508], [0.566, -9.747, 20.642], [-2.926, -6.635, 20.642], [4.057, -12.86, 20.642], [2.407, -7.413, 20.642], [-1.085, -4.3, 20.642], [5.898, -10.526, 20.642], [3.232, -10.136, 20.642], [-0.259, -7.024, 20.642], [6.724, -13.249, 20.642], [1.391, -12.471, 20.642], [-2.101, -9.358, 20.642], [4.882, -15.584, 20.642], [1.939, -10.972, 22.858], [-1.552, -7.859, 22.858], [5.431, -14.085, 22.858], [3.781, -8.637, 22.858], [0.289, -5.525, 22.858], [7.272, -11.75, 22.858], [1.114, -8.248, 22.858], [-2.377, -5.136, 22.858], [4.606, -11.361, 22.858], [-0.727, -10.583, 22.858], [-4.218, -7.47, 22.858], [2.764, -13.696, 22.858]]}, "structure_relaxed_by_DFT": {"cell_angstrom": [[-3.682, -4.669, 0.0], [10.474, -9.338, 0.0], [0.0, 0.0, 28.358]], "elements": ["N", "N", "N", "Ta", "Ta", "Ta", "Ta", "Ta", "Ta", "N", "N", "N", "Ta", "Ta", "Ta", "N", "N", "N", "N", "N", "N", "Ta", "Ta", "Ta", "Ta", "Ta", "Ta", "N", "N", "N", "Ta", "Ta", "Ta", "N", "N", "N", "N", "N", "N", "Ta", "Ta", "Ta", "Ta", "Ta", "Ta", "N", "N", "N", "Ta", "Ta", "Ta", "N", "N", "N", "N", "N", "N", "Ta", "Ta", "Ta", "Ta", "Ta", "Ta", "N", "N", "N", "Ta", "Ta", "Ta", "N", "N", "N", "Cu", "Cu", "Cu", "Cu", "Cu", "Cu", "Au", "Au", "Au", "Au", "Au", "Au", "Cu", "Cu", "Cu", "Cu", "Cu", "Cu", "Au", "Au", "Au", "Au", "Au", "Au", "Cu", "Cu", "Cu", "Cu", "Cu", "Cu", "Au", "Au", "Au", "Au", "Au", "Au", "Cu", "Cu", "Cu", "Cu", "Cu", "Cu", "Au", "Au", "Au", "Au", "Au", "Au"], "positions_angstrom": [[2.119, -2.95, 5.5], [6.647, -12.288, 5.5], [4.383, -7.619, 5.5], [2.498, -7.481, 6.058], [0.234, -2.812, 6.058], [4.762, -12.15, 6.058], [-0.659, -6.09, 6.386], [7.552, -10.759, 6.386], [5.288, -6.09, 6.386], [4.543, -4.224, 6.328], [-1.403, -4.224, 6.328], [6.807, -8.893, 6.328], [2.479, -4.6, 6.712], [-3.467, -4.6, 6.712], [4.743, -9.269, 6.712], [1.165, -6.317, 7.314], [-1.099, -1.648, 7.314], [3.429, -10.986, 7.314], [3.079, -8.29, 7.854], [0.815, -3.621, 7.854], [9.025, -8.29, 7.854], [0.981, -8.174, 8.384], [-1.283, -3.505, 8.384], [6.928, -8.174, 8.384], [1.694, -2.048, 8.793], [6.222, -11.386, 8.793], [3.958, -6.717, 8.793], [-2.885, -4.896, 8.791], [5.325, -9.565, 8.791], [3.061, -4.896, 8.791], [0.986, -5.292, 9.193], [9.197, -9.962, 9.193], [3.25, -9.962, 9.193], [-0.213, -7.003, 9.752], [7.998, -11.672, 9.752], [5.734, -7.003, 9.752], [1.656, -8.966, 10.281], [-0.605, -4.297, 10.275], [7.6, -8.978, 10.281], [3.25, -4.191, 10.848], [-2.693, -4.197, 10.838], [5.515, -8.868, 10.847], [2.54, -7.408, 11.239], [0.286, -2.748, 11.244], [4.802, -12.088, 11.23], [1.653, -5.575, 11.233], [-0.618, -0.93, 11.226], [3.912, -10.257, 11.231], [-0.435, -5.963, 11.622], [7.762, -10.663, 11.64], [5.498, -5.975, 11.628], [2.06, -3.017, 12.19], [6.575, -12.382, 12.179], [4.318, -7.698, 12.178], [-2.0, -4.955, 12.716], [6.19, -9.649, 12.77], [3.932, -4.95, 12.774], [1.79, -4.87, 13.307], [9.99, -9.595, 13.276], [4.05, -9.587, 13.298], [1.171, -8.022, 13.695], [-1.087, -3.394, 13.734], [7.105, -8.036, 13.685], [0.227, -6.24, 13.575], [8.431, -10.987, 13.597], [6.158, -6.27, 13.566], [1.891, -1.964, 14.056], [6.342, -11.378, 14.078], [4.125, -6.684, 14.075], [2.979, -8.311, 14.46], [0.737, -3.611, 14.593], [8.901, -8.358, 14.45], [1.517, -10.372, 16.365], [-2.327, -7.458, 16.431], [4.982, -13.438, 16.32], [3.053, -8.189, 16.365], [-0.085, -4.92, 16.128], [6.766, -11.075, 16.55], [4.192, -10.728, 16.091], [0.28, -7.566, 16.318], [7.741, -13.951, 15.849], [2.129, -13.028, 16.096], [-1.098, -10.126, 16.044], [5.563, -16.058, 16.395], [2.684, -11.535, 18.308], [-0.926, -8.618, 18.393], [6.239, -14.568, 18.369], [4.463, -9.266, 18.36], [1.076, -6.047, 18.322], [7.923, -12.543, 18.343], [1.754, -8.815, 18.465], [-1.611, -5.807, 18.302], [5.292, -11.919, 18.468], [0.007, -11.25, 18.401], [-3.6, -8.105, 18.488], [3.479, -14.16, 18.449], [0.535, -9.732, 20.539], [-2.957, -6.62, 20.539], [4.026, -12.845, 20.539], [2.376, -7.398, 20.539], [-1.116, -4.285, 20.539], [5.868, -10.51, 20.539], [3.201, -10.121, 20.539], [-0.29, -7.009, 20.539], [6.693, -13.234, 20.539], [1.36, -12.456, 20.539], [-2.132, -9.343, 20.539], [4.852, -15.569, 20.539], [1.908, -10.957, 22.755], [-1.583, -7.844, 22.755], [5.4, -14.07, 22.755], [3.75, -8.622, 22.755], [0.258, -5.51, 22.755], [7.241, -11.735, 22.755], [1.083, -8.233, 22.755], [-2.408, -5.121, 22.755], [4.575, -11.346, 22.755], [-0.758, -10.568, 22.755], [-4.249, -7.455, 22.755], [2.734, -13.68, 22.755]]}, "notes_on_the_results": {"warnings": ["To fit the cell, the film's area is enlarged by over 5%. The metal's surface energy is that strained film's. The comparison with measurements used unstrained ones, so it doesn't test this one.", "The work to part, the contact angle and any cap on the work of adhesion are the strained film's too. A thick film or a drop would shed the strain, and its values would need a less strained cell."]}, "run_times": ["search of a film's placings with PET-MAD (120 atoms): 112 s on 16 vCPUs (AMD EPYC).", "r²SCAN+rVV10 relaxation of a slab, 5 runs (48 to 120 atoms): 38 to 496 s each on 16 vCPUs (AMD EPYC, Intel Xeon).", "r²SCAN+rVV10 relaxation of a metal's crystal and slab, 4 runs (16 atoms): 35 to 233 s each on 16 vCPUs (AMD EPYC, Intel Xeon)."]}